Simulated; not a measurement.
{"formula": "Ca3Ga3Ge3O14", "space_group": "P321", "property": "orbital make-up of the electronic states", "method": {"name": "r²SCAN, with Löwdin's projections of the states", "program": "our DFT code", "known_error": "In our tests on 61 crystals, our DFT code and VASP agreed within 0.05 eV on a centre and 1 point on a share nine times in ten, but another choice of orbitals often changes a share by 10 to 60% of itself, and typically moves a centre by 0.1 eV, or by 0.3 for an early metal's d and 0.7 for a metal's p."}, "notes": ["Our DFT code projects the states on free atoms' orbitals, made orthogonal by Löwdin's method, and our own script averages over energy, so counts and shares are approximate.", "A shell's centre is the mean energy of the middle 80% of its filled states, over all its element's atoms, and its marks are the means around their 10% and 90% points. Its count includes its share of the bonds, so a formally empty shell has one too.", "What a shell has below the lowest energy that is counted, as in the 2s bands of N, O and F, is left out, so its count can be short.", "Energies are from the Fermi level, and states are counted down to −12 eV, or −17 for Ga 4s and Ge 4s. A shell may have gaps between its marks, so its centre is a mean and needn't be a level. Weight in a distant band can pull a mark far out, and the centre too.", "Densities of states are of both spins, and are converged to about 5%, except beside narrow peaks and in dips. Those at the Fermi level are averaged over about 0.1 eV, so beside a steep edge they take in its tail.", "The rest of the states lies in shells that aren't named, such as most elements' outer s, or in no orbital, as between the atoms. Most metals' empty p shells aren't projected on, so their neighbours' counts and shares take in part of that weight.", "The empty d shell of Ca is projected on for the shares, and not for the counts.", "The d shell of Ca is wide enough to take in part of the neighbours' states, so its weight at the Fermi level can be too high.", "The remaining notes are on the crystal's structure and ground state.", "Without a U, r²SCAN can turn an insulating oxide or halide with moments into a metal.", "r²SCAN can give a metal moments that are too large, or that the real one lacks, and can choose the wrong order."], "caution": "The crystal's structure or ground state is in some doubt; see the notes after the results.", "structure": {"cell": {"a": 8.138, "c": 4.973}, "sites": [["Ca", "3e", 0.4197, 0, 0], ["Ga", "3f", 0.7572, 0, 0.5], ["Ge", "1a", 0, 0, 0], ["Ge", "2d", "1/3", "2/3", 0.4568], ["O", "2d", "1/3", "2/3", 0.802], ["O", "6g", 0.0782, 0.2138, 0.7708], ["O", "6g", 0.1476, 0.6839, 0.3026]], "relaxed_in": "r²SCAN", "starting_structure": "a calculated one from the Materials Project"}, "values": {"filled_shells": {"Ga 4s": {"electrons_per_atom": 0.5, "centre_eV": -5.45, "lower_mark_eV": -7.3, "upper_mark_eV": -3.4}, "Ga 4p": {"electrons_per_atom": 0.8, "centre_eV": -3.29, "lower_mark_eV": -5.1, "upper_mark_eV": -1.6}, "Ge 4s": {"electrons_per_atom": 0.6, "centre_eV": -6.75, "lower_mark_eV": -9.5, "upper_mark_eV": -4.7}, "Ge 4p": {"electrons_per_atom": 1.0, "centre_eV": -3.71, "lower_mark_eV": -5.0, "upper_mark_eV": -2.1}, "O 2p": {"electrons_per_atom": 5.0, "centre_eV": -2.04, "lower_mark_eV": -5.0, "upper_mark_eV": -0.5}}, "states_at_the_fermi_level_per_eV_per_atom": 0.32, "mean_states_per_eV_per_atom_in_ranges_from_the_fermi_level": {"−1.5 to 0 eV": 0.97, "−0.3 to 0 eV": 0.32, "0 to 0.3 eV": 0.14, "0 to 1.5 eV": 0.028}, "shares_at_the_fermi_level_percent": {"O 2p": 97, "Ca 3d": 1, "the rest": 1}, "states_at_the_fermi_level_per_eV_per_atom_of_its_element": {"Ca 3d": 0.032, "Ga 4s": 0.001, "Ga 4p": 0.006, "Ge 4s": 0.001, "Ge 4p": 0.003, "O 2p": 0.52}}, "ground_state": {"method": "r²SCAN", "program": "our DFT code", "energy_above_hull_meV_per_atom": 97, "magnetic_order": "ferromagnetic"}, "notes_on_the_results": {"notes": ["Within 1.5 eV of the Fermi level the density of states, per eV and atom and averaged over about 0.1 eV, is highest (1.30) at −0.65 eV. It stays above half of that from −1.73 to −0.33 eV, which reaches beyond those 1.5 eV. Within 1.5 eV of the Fermi level it is lowest (0.000) at the upper end of that range.", "The remaining notes are on the crystal's structure and ground state.", "The ground state's Fermi level lies about 0.2 eV below a gap of about 3.9 eV, with 1 hole between them for every 23 atoms. A functional without exact exchange, or a high symmetry, can spread out a carrier that the real crystal traps."]}, "run_times": {"this_property": ["Our DFT code, r²SCAN single point with density of states, 2 runs (23 atoms, 175 k-points, 1,300-point k-mesh for the density of states, spin-polarised): 2.4 to 2.9 min each on 16 vCPUs (AMD EPYC).", "Of these, the runs added for the analysis of the shells (methods run: r²SCAN) used 38 vCPU-minutes.", "Of these, the runs added for the analysis of the Fermi level (methods run: r²SCAN) used 46 vCPU-minutes.", "A calculation may also rest on runs that weren't added for it."]}}